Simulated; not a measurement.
{"step": "SiFCH3* → SiCH3* + F*", "face": "tetragonal WSi₂(112)", "about": "Part of a network of reactions for the thermal atomic layer deposition of WSi2 on itself. The slab was cut from the crystal at rev-vdW-DF2's lattice (a = 3.226, c = 7.858 Å), and is 8.4 Å thick, with its lowest 57% of atoms held and Si outermost. In rev-vdW-DF2 it had the lowest surface energy of 19 endings of 9 low-index faces that aren't polar, each in its smallest cell, at chemical potentials midway between those of the film's equilibria with its two neighbouring solids. In rev-vdW-DF2's tests of this slab with Cl, CO and an adatom, a finer k-mesh than the energies' moved an energy of adsorption by up to 0.005 eV (0.3%), a wider cell (where the site was the same) by 0.04 eV (2.4%), and more held layers by 0.09 eV (5.5%), where the percentages are of those energies' mean size. Its outer atoms shift off their symmetric places, in patterns that lie within 0.02 eV a cell of one another. The film is taken to be this form of the crystal, though it may grow in another, or be amorphous.", "method": "Plane-wave PAW DFT in our DFT code. rev-vdW-DF2 made the structures and vibrations, from starts that learned potentials proposed, and r²SCAN+rVV10, optB88-vdW and RPBE are single points on those structures. optB88-vdW is close kin to rev-vdW-DF2, so their agreement shows little, and RPBE has no dispersion, so it binds large fragments too weakly. A star marks what is adsorbed. Each fragment is alone in its cell on a clean face, where a film that grows is crowded and rough. Energies are electronic, with no zero-point energy unless they say so. The slab is W24Si60, with its lowest 48 atoms held, in a cell of 1.24 nm² by 25 Å, with a dipole correction. Its k-mesh is 2×2 shifted for structures and 3×3 for energies, which are extrapolated from a Gaussian smearing of 0.2 eV. Each energy had a search for lower electronic states. rev-vdW-DF2's also tested for a magnet, and the other methods have spin only where it found one. Wavenumbers are with the slab held still, so by the reduced mass the stretch of a bond to one of its atoms is too low, by up to about half where that atom is much the lighter. Reactants and products are each at their lowest found, and apart, from runs that aren't among those timed here. Atoms count as bonded within 1.22 times the sum of their covalent radii plus 0.1 Å, and hollows of different stacking aren't told apart.", "search": "The learned potential PET-MAD began 18 scans and 40 guesses with the bonds half made, and refined the lowest, which it also tried at 24 other places. Another learned potential climbed from 32 copies of the lowest tops. DFT tried 3 of the lowest paths, and a lower one may exist. Moves between sites and conformers are taken to be faster than the step. One calculator jumped between all these structures, which is the likely cause of any warning on its trajectory's energy.", "known_errors": ["Against 15 barriers of small molecules on Ru, Rh, Ir and NiAl, derived from measurements (three are those of functionals that match molecular beams, one of them RPBE), the mean absolute error was 0.41 eV (46% of the mean size) in rev-vdW-DF2, 0.50 (55%) in r²SCAN+rVV10, 0.35 (39%) in optB88-vdW and 0.16 (18%) in RPBE. On average rev-vdW-DF2 put the 7 from the gas 0.56 eV (77%) too low, the 5 splittings on the surface 0.29 eV (31%) too low and the 3 recombinations 0.28 eV (22%) too high. In rev-vdW-DF2, 29 differences between them of over 0.2 eV (0.87 on average) were 58% off, and 86% had the right sign. So rev-vdW-DF2 missed our pass mark (0.2 eV and 25%, with differences under 50% off and 85% right in sign). RPBE met it. Trends between faces are barely tested. No measured case had a halogen, a precursor or a large ligand, or was on Mo or a silicide.", "A random 162 steps were searched again on PET-MAD alone, about three times as hard and from another seed. In rev-vdW-DF2 its top was over 0.1 eV lower (about 14% of a typical barrier) in 24, and that much higher in 11. Only 10 of the lower ones were converged saddles that lead to the products, and those were at most 0.5 eV lower.", "As a test of the program alone, VASP made r²SCAN+rVV10 single points on the same structures for 1099 steps of smaller fragments without spin. Its barriers differed from our DFT code's by a mean 0.004 eV (0.6% of their mean size), and by at most 0.03."], "outcome": "The top is a saddle that was converged on DFT's forces, with a negative curvature along its mode. DFT relaxations from its two sides gave the structures before and after it. Those could stop at 0.05 eV/Å, so either may be a shelf and no true minimum.", "top_above_the_reactants_eV": {"rev-vdW-DF2": 0.68, "r²SCAN+rVV10": 0.8, "optB88-vdW": 0.71, "RPBE": 0.68, "range": "0.12 eV, 17% of their mean size (0.12 eV without RPBE)"}, "reaction_energy_eV": {"rev-vdW-DF2": -0.29, "r²SCAN+rVV10": -0.34, "optB88-vdW": -0.27, "RPBE": -0.37, "range": "0.10 eV, 31% of their mean size (0.07 eV without RPBE)", "signs": "agree"}, "rates": {"about": "By transition-state theory, at kT/h over the highest in free energy of the top and the two sides, with no tunnelling, diffusion or count of equivalent paths. Where two fragments meet, a constant is per site, and is to be multiplied by both coverages. The adsorbate's atoms vibrate harmonically on a rigid slab, with imaginary modes and those under 50 cm⁻¹ raised to that, which understates the entropy of what is loosely bound.", "°C": [200, 300, 400], "forward": {"rev-vdW-DF2_zero_point_change_to_the_top_eV": -0.03, "rev-vdW-DF2_prefactor_over_the_top_at_300_°C_per_s": "2.7e+12", "log10_rate_constant_per_s": {"rev-vdW-DF2": [5.5, 6.7, 7.6], "r²SCAN+rVV10": [4.1, 5.6, 6.6], "optB88-vdW": [5.1, 6.4, 7.3], "RPBE": [5.4, 6.6, 7.5], "range": [1.4, 1.1, 1.0], "range_without_RPBE": [1.4, 1.1, 1.0]}}, "backward": {"rev-vdW-DF2_zero_point_change_to_the_top_eV": -0.02, "rev-vdW-DF2_prefactor_over_the_top_at_300_°C_per_s": "3.1e+12", "log10_rate_constant_per_s": {"rev-vdW-DF2": [2.4, 4.1, 5.4], "r²SCAN+rVV10": [0.5, 2.6, 4.1], "optB88-vdW": [2.2, 4.0, 5.3], "RPBE": [1.4, 3.3, 4.7], "range": [1.9, 1.5, 1.3], "range_without_RPBE": [1.9, 1.5, 1.3]}}}, "in_rev-vdW-DF2": {"apart": {"SiFCH3*": "Si to 1 Si and 1 W", "SiCH3*": "Si to 2 Si and 1 W", "F*": "F to 1 Si"}, "along_the_path": {"before": {"eV_against_the_top_on_the_structures_mesh": -0.55, "parting_Si5–F6_Å": 1.64, "bonded": "Si to 1 Si and 1 W"}, "top": {"eV_against_the_top_on_the_structures_mesh": 0.0, "parting_Si5–F6_Å": 1.84, "bonded": "Si to 3 Si and 1 W; F to 1 Si"}, "after": {"eV_against_the_top_on_the_structures_mesh": -1.2, "parting_Si5–F6_Å": 3.31, "bonded": "Si to 2 Si and 1 W; F to 1 Si"}}, "at_the_top": {"bonds_to_the_slab_Å": {"Si5–Si(s)": [2.42, 2.71, 2.89], "Si5–W(s)": [2.48], "F6–Si(s)": [2.12]}, "own_bonds_Å": {"C1–H2": 1.1, "C1–H3": 1.1, "C1–H4": 1.1, "C1–Si5": 1.88, "Si5–F6": 1.84}, "bader_charge_e": -0.23, "bader_charges_e": {"C1": -0.71, "H2": 0.03, "H3": 0.03, "H4": 0.03, "Si5": 1.26, "F6": -0.87}, "work_function_eV": {"clean": 4.63, "with_it": 4.44}, "d_band_centre_of_the_bonded_atoms_when_clean_eV": -0.31, "largest_move_of_a_slab_atom_Å": 0.66, "wavenumbers_cm-1": "163i 73 104 175 183 210 255 303 422 690 749 783 1226 1392 1395 2938 3010 3040", "structure_Å": "C1 0.00 0.00 2.59; H2 -0.13 -1.09 2.47; H3 -0.44 0.31 3.55; H4 1.07 0.23 2.59; Si5 -0.89 0.92 1.21; F6 -2.57 0.47 1.82; W(s) -1.39 0.98 -1.23; Si(s) 1.05 0.16 -0.52; Si(s) -0.03 2.97 0.27; Si(s) -3.23 -0.21 -0.07"}}, "doubts": ["Some of these results are doubtful; see the notes after them."], "notes_on_the_results": {"doubts": ["The top moves distant atoms of the slab by up to 0.43 Å, so its energy may include a change of the face itself.", "The minimum just after the top lies 0.25 eV below the products apart, so the way back from there is that much higher."]}, "run_times": ["a search for a fragment's poses with the learned potential PET-MAD (90 atoms): 477 s on 16 vCPUs (AMD EPYC).", "a search for a step's saddles with the learned potential PET-MAD (90 atoms): 1,370 s on 16 vCPUs (AMD EPYC).", "rev-vdW-DF2 search for a saddle and its ends in our DFT code, with the learned potential PET-MAD choosing the steps, 2 runs (90 atoms): 499 to 871 s each on 16 vCPUs (AMD EPYC).", "rev-vdW-DF2 relaxation of a slab in our DFT code (84 atoms): 26 s on 16 vCPUs (AMD EPYC).", "rev-vdW-DF2 single point on a slab in our DFT code, with a search for lower electronic states, 3 runs (84 to 90 atoms): 16 to 299 s each on 16 vCPUs (AMD EPYC).", "r²SCAN+rVV10 single point on a slab in our DFT code, with a search for lower electronic states, 2 runs (84 to 90 atoms): 82 to 147 s each on 16 vCPUs (AMD EPYC).", "optB88-vdW single point on a slab in our DFT code, with a search for lower electronic states, 2 runs (84 to 90 atoms): 29 to 108 s each on 16 vCPUs (AMD EPYC, Intel Xeon).", "RPBE single point on a slab in our DFT code, with a search for lower electronic states, 2 runs (84 to 90 atoms): 19 to 38 s each on 16 vCPUs (AMD EPYC).", "searches for saddles and their ends with a learned potential, and not DFT (90 atoms): 28 s on one shared H100.", "rev-vdW-DF2 force constants of an adsorbate by finite differences in our DFT code (90 atoms): 765 s on 16 vCPUs (Intel Xeon)."]}